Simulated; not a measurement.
{"formula": "KTlZnBr4", "space_group": "P2_1/m", "property": "band gap", "method": {"name": "HSE06, without phonons or spin–orbit coupling, but for the values that name the coupling", "program": "dft", "known_error": "In our tests on ten halides of Tl or Pb, HSE06 without spin–orbit coupling missed the measured gap by 0.3 eV on average, either way."}, "notes": ["HSE06's band edges were sought on its k-mesh, at points where the ground state's bands lie at or near their edges, and where its own levels pointed to a narrower gap. So a place that symmetry doesn't fix is usually taken from those bands, and is only rough.", "The change that spin–orbit coupling makes to the gap is from HSE06 made self-consistent with it.", "In our tests on five halides of Tl or Pb, HSE06's gap with the coupling was 0.4 to 1.0 eV narrower than the measured one.", "Coordinates of k are in the reciprocal axes of the conventional cell."], "values": {"band_gap_eV": 4.76, "gap_type": "indirect", "valence_top_at": "near k = (0, 0.33, 0.5)", "conduction_bottom_at": "zone-boundary point k = (0, 0, 0.5)", "least_direct_gap_eV": 4.87, "least_direct_gap_at": "zone-boundary point k = (0, 0, 0.5)", "band_gap_with_spin_orbit_eV": 4.5, "least_direct_gap_with_spin_orbit_eV": 4.55}, "structure": {"cell": {"a": 7.094, "b": 7.298, "c": 9.129, "beta": 109.13}, "sites": [["K", "2e", 0.2123, 0.25, 0.0462], ["Tl", "2e", 0.2756, 0.25, 0.576], ["Zn", "2e", 0.7893, 0.25, 0.2094], ["Br", "2e", 0.5826, 0.25, 0.3692], ["Br", "2e", 0.6127, 0.25, 0.935], ["Br", "4f", -0.0161, 0.0063, 0.7305]], "relaxed_in": "r²SCAN+rVV10", "starting_structure": "a calculated one from the Alexandria database"}, "ground_state": {"method": "r²SCAN+rVV10", "program": "dft", "energy_above_hull_meV_per_atom": 3, "band_gap_eV": 4.23, "band_gap_with_spin_orbit_eV": 3.95, "magnetic_order": "none"}, "notes_on_the_results": {"notes": ["At their nearest, the two edges' k-points lie 0.29 Å⁻¹ apart."]}, "run_times": {"this_property": ["HSE06 single point with band energies, 2 runs (14 atoms): 11 s (18 k-points, bands at 8 k-points) and 20 s (12 k-points, bands at 3 k-points) on 16 vCPUs.", "HSE06+SOC single point with band energies (14 atoms, 12 k-points, bands at 3 k-points): 85 s on 32 vCPUs (Intel Xeon).", "Together these used 54 vCPU-minutes."]}}